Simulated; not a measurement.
{"step": "Si2Cl6* → SiCl2SiCl3* + Cl*", "covered_by": "Cl*, 12 in the cell, or 7.8 a nm²", "face": "NbSi₂(10-12)", "about": "Part of a network of reactions for the thermal atomic layer deposition of NbSi2 on itself. The slab was cut from the crystal at rev-vdW-DF2's lattice (a = 4.810, c = 6.607 Å), and is 7.6 Å thick, with its lowest 52% of atoms held and Si outermost. In rev-vdW-DF2 it had the lowest surface energy, by only 1 to 3%, of 24 endings of 6 low-index faces that aren't polar, each in its smallest cell, at chemical potentials midway between those of the film's equilibria with its two neighbouring solids. In rev-vdW-DF2's tests of this slab with Cl, CO and an adatom, a finer k-mesh than the energies' moved an energy of adsorption by up to 0.006 eV (0.5%), a wider cell (where the site was the same) by 0.01 eV (1.0%), and more held layers by 0.03 eV (2.5%), where the percentages are of those energies' mean size.", "method": "Plane-wave PAW DFT in our DFT code. rev-vdW-DF2 made the structures and vibrations, from starts that learned potentials proposed, and r²SCAN+rVV10, optB88-vdW and RPBE are single points on those structures. optB88-vdW is close kin to rev-vdW-DF2, so their agreement shows little. RPBE has no dispersion, so it binds large fragments too weakly, to the slab and to each other. A star marks what is adsorbed. Energies are electronic, with no zero-point energy unless they say so. PET-MAD ran with D3 dispersion. The slab is Nb27Si60, with its lowest 45 atoms held, in a cell of 1.53 nm² by 27.5 Å, with a dipole correction. Its k-mesh is 2×2 shifted for structures and 3×3 shifted for energies, which are extrapolated from a Gaussian smearing of 0.2 eV. Each energy had a search for lower electronic states. rev-vdW-DF2's also tested for a magnet, and the other methods have spin only where it found one. In a bond or a structure the slab's atoms are marked (s) and the layer's (l), and z is from the slab's highest atom under the layer alone. Atoms count as bonded within 1.22 times the sum of their covalent radii plus 0.1 Å, and hollows of different stacking aren't told apart. Wavenumbers are with the slab held still, so by the reduced mass the stretch of a bond to one of its atoms is too low, by up to about half where that atom is much the lighter. The layer is held still too, so the stretch of a heavy atom's bond to one of its light atoms can be several times too low. The layer's copies are spectators, and whatever the equation names is added to them. Every structure has that same count, which stay whole on the slab but are arranged anew, and its energy is taken against the layer alone, as its own search arranged it, which needn't be the lowest way. What is added can squeeze the spectators into the rest of a small cell, which can cost more than on a wide face at this coverage. Only a metal atom that is added, bare or in a complex, may bond to spectators, and not if one of its ligands is their like. Any other bond to one counts as another species, and so as another step. Whether such a layer would form, or last at a process's temperature, isn't tested here. Each reactant and product is at its lowest found, in a cell of its own with the whole layer. But Si2Cl6* was sought by landing the free molecule, so a lower form may lie behind a barrier. A path may pass through such a form, and the values still count from the given one.", "the_layer_alone_in_rev-vdW-DF2": {"copies_by_their_bonds": {"Cl to 1 Nb and 1 Si": 6, "Cl to 1 Si": 5, "Cl to 1 Nb": 1}, "it_rebuilds_the_face": "It moves atoms of the slab by up to about 1.1 Å."}, "search": "The learned potential PET-MAD began 36 scans and 80 guesses with the bonds half made, tried tops in 144 further arrangements of the spectators, and refined the lowest. DFT tried 1 of its lowest paths, and a lower one may exist. Moves between sites, of the spectators too, are taken to be faster than the step.", "known_errors": ["Against 15 barriers of small molecules on Ru, Rh, Ir and NiAl, derived from measurements (three are those of functionals that match molecular beams, one of them RPBE), the mean absolute error was 0.41 eV (46% of the mean size) in rev-vdW-DF2, 0.50 (55%) in r²SCAN+rVV10, 0.35 (39%) in optB88-vdW and 0.16 (18%) in RPBE. On average rev-vdW-DF2 put the 7 from the gas 0.56 eV (77%) too low, the 5 splittings on the surface 0.29 eV (31%) too low and the 3 recombinations 0.28 eV (22%) too high. In rev-vdW-DF2, 29 differences between them of over 0.2 eV (0.87 on average) were 58% off, and 86% had the right sign. So rev-vdW-DF2 missed our pass mark (0.2 eV and 25%, with differences under 50% off and 85% right in sign). RPBE met it. Trends between faces are barely tested. No measured case had a halogen, a precursor or a large ligand, or was on Mo or a silicide.", "That check is of clean faces. Among spectators only two values were checked, water's binding among O on Ru and CO's barrier to burning among O on Rh (with 0.44 of a layer, against the measured 0.5), and the mean absolute error was 0.18 eV (20% of the mean size) in rev-vdW-DF2, 0.33 (37%) in r²SCAN+rVV10, 0.18 (21%) in optB88-vdW and 0.27 (30%) in RPBE. These are too few for a pass.", "A lower arrangement may exist. A fragment that is no step's reactant has seldom had such a start.", "Of 161 random states and tops on covered faces, a search twice as long from another seed found one lower by over 0.1 eV for 29 (18%), by 1.12 eV at most, and only a higher one for 25. It found one for 1 of the 2 that had none.", "In 14 random cases with no spin in the narrower cells, VASP's r²SCAN+rVV10 gave the saddles' heights over their two ends within 0.008 eV of this program's on average (1.0% of their mean size), and 0.04 eV at worst."], "outcome": "On the lowest proposed path DFT couldn't converge this step's saddle, so the barrier is only an estimate, which may be too high or too low. The top is no stationary point: DFT relaxed it with its reacting coordinates held where PET-MAD's path was highest, and with springs on any other bond within the adsorbate that was about to part. An earlier saddle, 0.06 eV lower in rev-vdW-DF2, changes how the reactants are bound, and this top is from a further search that began beyond it. Its distances from the slab were held too, as a first relaxation slid away from that point or was otherwise unsound. ", "top_above_the_reactants_eV": {"clean": {"rev-vdW-DF2": 0.29, "r²SCAN+rVV10": 0.4, "optB88-vdW": 0.33, "RPBE": 0.71}}, "top_above_the_free_molecule_eV": {"clean": {"rev-vdW-DF2": -0.23, "r²SCAN+rVV10": -0.14, "optB88-vdW": -0.34, "RPBE": 1.14}}, "in_rev-vdW-DF2": {"apart": {"Si2Cl6*": "it lies clear of the slab"}, "at_the_top": {"bonds_to_the_slab_Å": {"Si5–Si(s)": [2.48]}, "own_bonds_Å": {"Cl1–Si2": 2.05, "Si2–Cl3": 2.06, "Si2–Cl4": 2.05, "Si2–Si5": 2.39, "Si5–Cl6": 2.1, "Si5–Cl7": 2.62, "Si5–Cl8": 2.13}, "bader_charge_e": -0.54, "bader_charges_e": {"Cl1": -0.71, "Si2": 2.11, "Cl3": -0.72, "Cl4": -0.71, "Si5": 1.48, "Cl6": -0.69, "Cl7": -0.59, "Cl8": -0.71}, "work_function_eV": {"the_layer_alone": 5.49, "with_it": 6.18}, "wavenumbers_cm-1": "40i 30 35 46 72 81 87 109 116 129 138 142 155 161 181 191 208 242 369 409 474 530 549 562", "to_the_nearest_spectators_Å": ["Cl6–Cl(l) 3.14", "Cl7–Cl(l) 3.26", "Si2–Cl(l) 3.29"]}}, "notes": ["The two faces' tops are bound in unlike ways, so their difference includes a change of path.", "In RPBE the reactant lies above the free molecule at this structure, so barriers and rates from that state mean little there."], "notes_on_the_results": {"doubts": ["Si2Cl6*, with the layer, moves an atom of the slab by about 1.35 Å, so it doesn't simply lie on the face as that was cut.", "The top, with the layer, moves an atom of the slab by about 1.34 Å, so it doesn't simply lie on the face as that was cut.", "The top is taken against the reactant's rearranged layer too."]}, "run_times": ["a search for a fragment's layers with the learned potential PET-MAD (107 atoms): 3,596 s on 16 vCPUs (AMD EPYC).", "anneals by molecular dynamics, and relaxations with a learned potential, and not DFT (99 atoms): 92 s on one shared H100.", "relaxations with a learned potential, and not DFT (99 atoms): 1 s on one shared H100.", "rev-vdW-DF2 relaxation of a slab in our DFT code, 5 runs (99 atoms): 76 to 331 s each on 16 vCPUs (AMD EPYC, Intel Xeon).", "rev-vdW-DF2 single point on a slab in our DFT code, with a search for lower electronic states, 6 runs (99 to 107 atoms): 33 to 580 s each on 16 vCPUs (AMD EPYC, Intel Xeon).", "a search for a fragment's poses with the learned potential PET-MAD (95 atoms): 624 s on 16 vCPUs (AMD EPYC).", "a search for a step's saddles with the learned potential PET-MAD, 3 runs (95 to 107 atoms): 2,530 to 5,113 s each on 16 vCPUs (AMD EPYC, Intel Xeon).", "a search for a fragment's poses among spectators with the learned potential PET-MAD (107 atoms): 691 s on 16 vCPUs (AMD EPYC).", "rev-vdW-DF2 search for a saddle and its ends in our DFT code, with the learned potential PET-MAD choosing the steps, 2 runs (107 atoms): 1,317 to 6,895 s each on 16 vCPUs (Intel Xeon).", "r²SCAN+rVV10 single point on a slab in our DFT code, with a search for lower electronic states, 3 runs (99 to 107 atoms): 144 to 432 s each on 16 vCPUs (AMD EPYC, Intel Xeon).", "optB88-vdW single point on a slab in our DFT code, with a search for lower electronic states, 3 runs (99 to 107 atoms): 49 to 199 s each on 16 vCPUs (AMD EPYC, Intel Xeon).", "RPBE single point on a slab in our DFT code, with a search for lower electronic states, 3 runs (99 to 107 atoms): 98 to 134 s each on 16 vCPUs (Intel Xeon).", "rev-vdW-DF2 relaxation of a held top in our DFT code, with the learned potential PET-MAD choosing the steps (107 atoms): 186 s on 16 vCPUs (Intel Xeon).", "rev-vdW-DF2 force constants of an adsorbate by finite differences in our DFT code, 2 runs (107 atoms): 849 to 1,528 s each on 16 vCPUs (Intel Xeon)."]}